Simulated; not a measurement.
{"formula": "La3CuGeSe7", "space_group": "P6_3", "property": "point defect", "of": {"defect": "La vacancy"}, "method": {"name": "HSE06 supercell at one k-point, with the atoms held where r²SCAN+rVV10 left them after a search in PBEsol, and corrected for its size", "program": "VASP 6.6.1, with our DFT code for the band gap and the permittivities, and pydefect 0.10.1 for the correction", "known_error": "This sort of defect wasn't checked systematically, but donors' levels deeper than 0.1 eV were 0.3 eV from measured ones on average, and anion vacancies' 0.5 eV; it binds localised holes less deeply than our study in r²SCAN, by up to 2 eV in the widest gaps."}, "notes": ["Charges from +3 to −3 were calculated, in a supercell of 48 atoms whose images lie 10.7 Å apart. There, at one mean-value k-point, away from Γ, VASP relaxed 55 defect structures with PBEsol, and then, with r²SCAN+rVV10, the best at each charge that the defect held. A relaxation stops, often at its first step in the second functional, once it is predicted to gain under 4 meV more in the first or 8 meV in the second, and that gain is counted. One that runs out of steps may have up to 50 meV left. The size correction (after Kumagai and Oba) uses a static permittivity of 15.0 to 16.9 by axis.", "Only the nearest neighbours are listed, so longer bonds may be left out.", "The remaining notes are on the crystal's structure and ground state.", "r²SCAN+rVV10 puts Cu's and Ag's filled d levels too high, so such a compound's gap is typically 0.6 to 1.1 eV too narrow, and can close."], "caution": "Some of these results are doubtful; see the notes after them.", "structure": {"cell": {"a": 10.718, "c": 6.154}, "sites": [["La", "6c", 0.1306, 0.3562, 0], ["Cu", "2a", 0, 0, 0.0274], ["Ge", "2b", "1/3", "2/3", 0.4147], ["Se", "2b", "1/3", "2/3", 0.7924], ["Se", "6c", 0.0926, 0.2524, 0.5165], ["Se", "6c", 0.1006, 0.5797, 0.2644]], "relaxed_in": "r²SCAN+rVV10", "starting_structure": "a measured one from the Crystallography Open Database"}, "values": {"host_band_gap_eV": 2.15, "stable_charges": [1, -2, -3], "transition_levels": [{"charges": "+1/-2", "above_valence_band_eV": 0.61, "below_conduction_band_eV": 1.54}, {"charges": "-2/-3", "above_valence_band_eV": 0.91, "below_conduction_band_eV": 1.24}]}, "ground_state": {"method": "r²SCAN+rVV10", "program": "our DFT code", "energy_above_hull_meV_per_atom": 0, "magnetic_order": "none"}, "notes_on_the_results": {"notes": ["VASP then ran HSE06 on seven of the defect's structures and on the perfect cell, with the atoms held. Those are the states that were stable in r²SCAN or might become so, and the hybrid hasn't tested any other charge. The valence-band top is the perfect cell's highest level, moved by r²SCAN's step from its k-point to the true top, and the gap of 2.1 eV is HSE06's by our DFT code.", "As the Fermi level rises through the gap, the defect's charge goes from +1 to −2, then −3. (+1/−2) lies 0.61 eV above the valence-band top and 1.54 eV below the conduction-band bottom. It takes more than one electron at once (negative U), and there the charge 0 lies 0.52 eV higher and −1 lies 0.10 eV higher. (−2/−3) lies 0.91 eV above the valence-band top and 1.24 eV below the conduction-band bottom.", "Counting from the valence-band top, the study from r²SCAN+rVV10's energies, in the same gap, has (+1/−2) unsettled at 0.42 eV; (−2/−3) at 1.05 eV. That study's energy at a charge of −2 isn't plain r²SCAN's, whose self-interaction tends to spread a carrier. The trapped hole's energy is taken from its orbital, as calculated in the same structure without that carrier.", "At a charge of −3, its 8 nearest Se (at first 2.98 to 3.32 Å away) move by up to 0.1 Å outwards and 0.1 Å inwards, and its nearest Cu (at first 3.35 Å away) moves by under 0.05 Å on average. At a charge of −2, with one unpaired electron and 57% of the atoms' spin on one Cu and one Se, its 8 nearest Se (at first 2.98 to 3.32 Å away) move by up to 0.1 Å outwards and 0.1 Å inwards, and its nearest Cu (at first 3.35 Å away) moves about 0.15 Å inwards. At a charge of +1, one Se atom nearby moves 2.0 Å towards the site, and then has 2 Se at 2.41 to 2.44 Å.", "With self-interaction taken out, the study in r²SCAN traps a hole 1.05 eV from the valence-band top, at a charge of −2. Methods can differ by half an eV or more on such a carrier, even on one structure.", "At a charge of −1 or above, the vacancy's holes can bond the anions around it in many ways. So further starting structures brought those anions together, or moved one towards the empty site. The most promising new structures, if any, were also relaxed in r²SCAN+rVV10, and count where it finds them clearly lower. A still lower one isn't ruled out. Much of the conduction-band bottom lies on La, whose 4f levels r²SCAN+rVV10 misplaces, so the defect's levels are less sure than usual."]}, "run_times": {"this_property": ["Our DFT code, r²SCAN single point (24 atoms, 36 k-points): 44 s on 4 vCPUs (AMD EPYC).", "Our DFT code, r²SCAN single point (24 atoms, 96 k-points): 24 s on 16 vCPUs (AMD EPYC).", "Our DFT code, r²SCAN single point with band energies, 2 runs (24 atoms, 36 k-points): 26 s (bands at 18 k-points) and 40 s (bands at 38 k-points) on 16 vCPUs (AMD EPYC).", "Our DFT code, HSE06 single point with band energies (24 atoms, 36 k-points, bands at 4 k-points): 9.7 min on 32 vCPUs (AMD EPYC).", "Our DFT code, r²SCAN single point with band energies (24 atoms, 45 k-points, bands at 4 k-points): 46 s on 4 vCPUs (AMD EPYC).", "Our DFT code, r²SCAN DFPT Γ-point phonons, permittivity and Born charges with their ground state (24 atoms, 45 k-points, further k-points of its own for the field's response): 3.2 min on 16 vCPUs (AMD EPYC).", "pydefect, finite-size charge corrections, 75 runs: 2 to 3 s each on 4 vCPUs, summing to 2.6 min.", "Its runs, timed or not, include those on the perfect crystal, and the semilocal search for the defect's structures."]}}